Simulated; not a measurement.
{"formula": "KAg2", "space_group": "P6_3/mmc", "property": "orbital make-up of the electronic states", "method": {"name": "r²SCAN, with Löwdin's projections of the states", "program": "our DFT code", "known_error": "In our tests on 61 crystals, our DFT code and VASP agreed within 0.05 eV on a centre and 1 point on a share nine times in ten, but another choice of orbitals often changes a share by 10 to 60% of itself, and typically moves a centre by 0.1 eV, or by 0.3 for an early metal's d and 0.7 for a metal's p."}, "notes": ["Our DFT code projects the states on free atoms' orbitals, made orthogonal by Löwdin's method, and our own script averages over energy, so counts and shares are approximate.", "A shell's centre is the mean energy of the middle 80% of its filled states, over all its element's atoms, and its marks are the means around their 10% and 90% points. Its count includes its share of the bonds, so a formally empty shell has one too.", "Energies are from the Fermi level, and states are counted down to −12 eV, or −17 for K 3p. A shell may have gaps between its marks, so its centre is a mean and needn't be a level. Weight in a distant band can pull a mark far out, and the centre too.", "Densities of states are of both spins, and are converged to about 5%, except beside narrow peaks and in dips. Those at the Fermi level are averaged over about 0.1 eV, so beside a steep edge they take in its tail.", "The empty d shell of K isn't projected on, though those of Ca, Sr and Ba are. So the other atoms' figures take in part of that weight, and can read up to about a fifth higher than they would beside one of those three."], "caution": "Some of these results are doubtful; see the notes after them.", "values": {"filled_shells": {"K 3p": {"electrons_per_atom": 6.0, "centre_eV": -15.33, "lower_mark_eV": -15.5, "upper_mark_eV": -15.2}, "Ag 4d": {"electrons_per_atom": 9.9, "centre_eV": -4.79, "lower_mark_eV": -5.6, "upper_mark_eV": -3.9}}, "states_at_the_fermi_level_per_eV_per_atom": 0.25, "mean_states_per_eV_per_atom_in_ranges_from_the_fermi_level": {"−1.5 to 0 eV": 0.22, "−0.3 to 0 eV": 0.24, "0 to 0.3 eV": 0.29, "0 to 1.5 eV": 0.38}, "shares_at_the_fermi_level_percent": {"Ag 4d": 6, "the rest": 94}, "states_at_the_fermi_level_per_eV_per_atom_of_its_element": {"Ag 4d": 0.023}}, "structure": {"cell": {"a": 5.81, "c": 9.889}, "sites": [["K", "4f", "1/3", "2/3", 0.0608], ["Ag", "2a", 0, 0, 0], ["Ag", "6h", 0.8351, 0.6702, 0.25]], "relaxed_in": "r²SCAN", "starting_structure": "a calculated one from the Materials Project"}, "ground_state": {"method": "r²SCAN", "program": "our DFT code", "energy_above_hull_meV_per_atom": 14, "magnetic_order": "none"}, "notes_on_the_results": {"notes": ["Within 1.5 eV of the Fermi level the density of states, per eV and atom and averaged over about 0.1 eV, is highest (0.47) at +1.35 eV. Within 1.5 eV of the Fermi level it is lowest (0.15) at −1.35 eV.", "The rest of the states lies in shells that aren't named, such as most elements' outer s, or in no orbital, as between the atoms. At the Fermi level it is so large that the named shells are a poor description. Most metals' empty p shells aren't projected on, so their neighbours' counts and shares take in part of that weight.", "The remaining notes are on the crystal's structure and ground state.", "Learned potentials relaxed some other structures of this formula and put them higher, and DFT didn't calculate them, so one may still be lower."]}, "run_times": {"this_property": ["Our DFT code, r²SCAN single point with density of states (12 atoms, 196 k-points, 1,183-point k-mesh for the density of states): 34 s on 16 vCPUs (Intel Xeon)."]}}